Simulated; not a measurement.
{"formula": "Ti2Ir3Zn", "space_group": "P4/mmm", "property": "plasma frequency and Fermi velocity", "method": {"name": "r²SCAN", "program": "The DFT code and BoltzTraP2 26.3.1", "known_error": "In our tests on 28 metals, its plasma frequencies missed the measured ones by 13% in the median and were mostly too high, most of all in the magnets Fe and FeSn, at 1.7 and 2.6 times the measured."}, "notes": ["BoltzTraP2 interpolated the bands from 225 irreducible k-points. The sums over the Fermi surface are at 300 K, without spin–orbit coupling. The plasma frequency is Drude's, unscreened. All electrons are taken to have one mean free path λ, which isn't calculated. Correlations that make electrons heavier are left out."], "caution": "The crystal's structure or ground state is in some doubt; see the notes after the results.", "values": {"plasma_frequency_eV": 4.82, "rms_fermi_velocity_1e5_m_per_s": 4.5, "resistivity_times_mean_free_path_1e-16_ohm_m2": 11.0, "lowest_plasma_frequency_eV": 4.28, "highest_plasma_frequency_eV": 5.74, "resistivity_times_mean_free_path_along_best_axis_1e-16_ohm_m2": 7.47, "resistivity_times_mean_free_path_along_worst_axis_1e-16_ohm_m2": 14.4}, "structure": {"cell": {"a": 2.974, "c": 9.824}, "sites": [["Ti", "2g", 0, 0, 0.1758], ["Ir", "1c", 0.5, 0.5, 0], ["Ir", "2h", 0.5, 0.5, 0.3336], ["Zn", "1b", 0, 0, 0.5]], "relaxed_in": "r²SCAN", "starting_structure": "a calculated one from the Alexandria database"}, "ground_state": {"method": "r²SCAN", "program": "dft", "energy_above_hull_meV_per_atom": 68, "magnetic_order": "none"}, "notes_on_the_results": {"notes": ["The plasma frequency is 4.28 eV in the ab plane and 5.74 along c, with a root mean square of 4.82. On their own k-mesh, these sums have 0.64 states per eV and atom at the Fermi level.", "The resistivity times λ is 14.4 × 10⁻¹⁶ Ω m² in the ab plane and 7.47 along c, with a harmonic mean of 11.0.", "The remaining notes are on the crystal's structure and ground state.", "Started from a learned potential's guess instead, DFT relaxes the crystal into another form, with space group P4/mmm and 14.48 Å³ per atom, which is 10 meV per atom lower, and which the energy above the hull doesn't count."]}, "run_times": {"this_property": ["r²SCAN single point with band energies, 3 runs (6 atoms, 484 k-points): from 11 s (bands at 98 k-points) to 16 s (bands at 320 k-points) on 4 vCPUs (AMD EPYC), summing to 41 s.", "BoltzTraP2, band interpolation and Boltzmann transport, 2 runs (6 atoms, 7 bands): 8 s (98 irreducible k-points) and 13 s (225 irreducible k-points) on 4 vCPUs (AMD EPYC).", "Together these used 4.1 vCPU-minutes."]}}